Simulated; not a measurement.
{"formula": "PrCoIn5", "space_group": "P4/mmm", "property": "orbital make-up of the electronic states", "method": {"name": "r²SCAN, with Löwdin's projections of the states", "program": "our DFT code", "known_error": "In our tests on 61 crystals, our DFT code and VASP agreed within 0.05 eV on a centre and 1 point on a share nine times in ten, but another choice of orbitals often changes a share by 10 to 60% of itself, and typically moves a centre by 0.1 eV, or by 0.3 for an early metal's d and 0.7 for a metal's p."}, "notes": ["Our DFT code projects the states on free atoms' orbitals, made orthogonal by Löwdin's method, and our own script averages over energy, so counts and shares are approximate.", "A shell's centre is the mean energy of the middle 80% of its filled states, over all its element's atoms, and its marks are the means around their 10% and 90% points. Its count includes its share of the bonds, so a formally empty shell has one too.", "Energies are from the Fermi level, and states are counted down to −12 eV, or −17 for Pr 5d, In 5s and In 5p. A shell may have gaps between its marks, so its centre is a mean and needn't be a level. Weight in a distant band can pull a mark far out, and the centre too.", "Densities of states are of both spins, and are converged to about 5%, except beside narrow peaks and in dips. Those at the Fermi level are averaged over about 0.1 eV, so beside a steep edge they take in its tail.", "The rest of the states lies in shells that aren't named, such as most elements' outer s, or in no orbital, as between the atoms. Most metals' empty p shells aren't projected on, so their neighbours' counts and shares take in part of that weight.", "The d shell of Pr is wide enough to take in part of the neighbours' states, so its weight in the filled states and at the Fermi level can be too high.", "These states are calculated without spin–orbit coupling, which would split In 5p.", "The remaining notes are on the crystal's structure and ground state.", "Pr is calculated as trivalent, with its 4f electrons held in the core, so their moment and levels are left out. Its PAW file is pslibrary's, regenerated with an added f projector that was set by agreement with VASP.", "r²SCAN puts the magnetic metals Cr, Fe and Co too low in energy beside many of their compounds, so one that has been made can seem unstable, most of all where that element is among its competing phases."], "caution": "The crystal's structure or ground state is in some doubt; see the notes after the results.", "values": {"filled_shells": {"Pr 5d": {"electrons_per_atom": 2.6, "centre_eV": -2.37, "lower_mark_eV": -6.0, "upper_mark_eV": -0.6}, "Co 3d": {"electrons_per_atom": 8.0, "centre_eV": -1.38, "lower_mark_eV": -2.5, "upper_mark_eV": -0.6}, "In 5s": {"electrons_per_atom": 1.1, "centre_eV": -5.7, "lower_mark_eV": -8.5, "upper_mark_eV": -2.6}, "In 5p": {"electrons_per_atom": 1.9, "centre_eV": -3.15, "lower_mark_eV": -7.3, "upper_mark_eV": -0.8}}, "states_at_the_fermi_level_per_eV_per_atom": 0.33, "mean_states_per_eV_per_atom_in_ranges_from_the_fermi_level": {"−1.5 to 0 eV": 0.78, "−0.3 to 0 eV": 0.35, "0 to 0.3 eV": 0.37, "0 to 1.5 eV": 0.45}, "shares_at_the_fermi_level_percent": {"In 5p": 40, "Co 3d": 33, "Pr 5d": 17, "In 5s": 8, "the rest": 3}, "states_at_the_fermi_level_per_eV_per_atom_of_its_element": {"Pr 5d": 0.39, "Co 3d": 0.75, "In 5s": 0.036, "In 5p": 0.18}}, "structure": {"cell": {"a": 4.597, "c": 7.59}, "sites": [["Pr", "1a", 0, 0, 0], ["Co", "1b", 0, 0, 0.5], ["In", "1c", 0.5, 0.5, 0], ["In", "4i", 0, 0.5, 0.3122]], "relaxed_in": "r²SCAN", "starting_structure": "a calculated one from the Materials Project"}, "ground_state": {"method": "r²SCAN", "program": "our DFT code", "energy_above_hull_meV_per_atom": 7, "magnetic_order_without_4f_moments": "antiferromagnetic", "kind_of_order_is_decided_in_this_method": false}, "notes_on_the_results": {"notes": ["Within 1.5 eV of the Fermi level the density of states, per eV and atom and averaged over about 0.1 eV, is highest (1.54) at −1.10 eV. It stays above half of that from −1.38 to −0.83 eV. Within 1.5 eV of the Fermi level it is lowest (0.33) at the Fermi level.", "The remaining notes are on the crystal's structure and ground state.", "The magnetic order is undecided, since the lowest states are too close to rank with confidence. Only some starts reach its moments, and DFT often gives such a metal moments that the real one lacks, so this one's may not be real."]}, "run_times": {"this_property": ["Our DFT code, r²SCAN single point with density of states (14 atoms, 180 k-points, 900-point k-mesh for the density of states, spin-polarised): 46 s on 16 vCPUs (AMD EPYC)."]}}